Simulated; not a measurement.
{"formula": "CsGaTe2", "space_group": "C2/c", "property": "refractive index and optical absorption", "method": {"name": "r²SCAN+rVV10 by independent particles, moved to HSE06's gap, without excitons, local fields, phonons or spin–orbit coupling", "program": "dft", "known_error": "In our tests on 54 crystals with direct gaps over 1.2 eV, it missed the refractive index measured below the gap by 3% on average, while Abbe numbers were about a quarter too high, and absorption near the edge was often only half the measured."}, "notes": ["If p, d or f levels of Te form a band edge, spin–orbit coupling mixes them, which can brighten a weak or forbidden transition, though not one that parity forbids, and can shrink the spread between polarisations.", "The onsets share the error of HSE06's gap. In our tests on 150 semiconductors to which it gave 1 to 4 eV, HSE06 missed the measured gap by 0.3 eV on average, and was up to about 1 eV too narrow in ionic ones.", "Coordinates of k are in the reciprocal axes of the conventional cell.", "The remaining notes are on the crystal's structure and ground state.", "The gap in r²SCAN+rVV10 is typically 20 to 30% too narrow, by our tests.", "With spin–orbit coupling a gap in r²SCAN+rVV10 is usually too narrow, so it needn't be nearer the real one than the gap without."], "caution": "Some of these results are doubtful; see the notes after them.", "values": {"refractive_index_at_long_wavelengths": 2.42, "electronic_permittivity": 5.86, "refractive_index_at_589_nm": 2.67, "refractive_index_at_589_nm_by_polarisation": {"perpendicular to the ab plane": 2.57, "along b": 2.72, "along a": 2.72}, "birefringence_at_long_wavelengths": 0.062, "birefringence_at_589_nm": 0.142, "abbe_number": null, "onset_of_direct_absorption_at_1_per_μm_eV": 2.47, "onset_above_band_gap_eV": 0.18, "onset_of_direct_absorption_at_10_per_μm_eV": 2.91, "direct_absorption_at_589_nm_per_μm": 0, "efficiency_of_an_ideal_solar_cell_0.5_μm_thick_by_direct_absorption_percent": 12.2}, "structure": {"cell": {"a": 11.857, "b": 11.857, "c": 17.959, "beta": 99.49}, "sites": [["Cs", "8f", 0.0375, 0.1872, 0.4001], ["Cs", "8f", 0.2143, 0.4374, 0.1067], ["Ga", "8f", 0.1038, 0.1887, 0.6703], ["Ga", "8f", 0.1438, 0.4365, 0.8291], ["Te", "4e", 0, 0.4259, 0.25], ["Te", "4e", 0, 0.9485, 0.25], ["Te", "8f", 0.0433, 0.313, 0.9213], ["Te", "8f", 0.2077, 0.0622, 0.5802], ["Te", "8f", 0.2388, 0.1875, 0.2503]], "relaxed_in": "r²SCAN+rVV10", "starting_structure": "a measured one from the Crystallography Open Database"}, "ground_state": {"method": "r²SCAN+rVV10", "program": "dft", "energy_above_hull_meV_per_atom": 0, "magnetic_order": "none"}, "notes_on_the_results": {"notes": ["Every transition is moved up by 0.47 eV, which makes the least direct gap 2.29 eV, as in HSE06. That is also its band gap.", "The transition across r²SCAN+rVV10's least direct gap, at a point near k = (0, 0, 0.2), is weak: its Kane energy 2|p|²/m is 0.02 eV, as a mean over polarisations. That is summed over the 2 transitions within about 0.03 eV of the lowest. The first transition at that point whose mean Kane energy is 1 eV or more lies 0.21 eV higher.", "Some polarisation reaches 1 per μm at 2.45 eV, and at 2.81 eV all of them do, a spread of 0.35 eV. The first polarisation lies along b and the last perpendicular to the ab plane, 90° apart.", "Up to 9 eV, the mean ε₂, smoothed by 0.1 eV, has peaks of 6.3 at 4.0 eV and 10 at 5.6 eV.", "The mean index rises by 0.3203 from 656 to 486 nm, for an Abbe number of 5.2, which doesn't count, since the crystal absorbs at or near those wavelengths.", "Sunlight (AM1.5G) offers 9.1 mA/cm² above the band gap of 2.29 eV, of which a film 500 nm thick on a mirror, with no reflection at its front, absorbs 6.7. With only the radiative loss of a perfect absorber with that gap, a film's efficiency would be 12.2%.", "Spin–orbit coupling, which is left out, narrows the least direct gap by 0.20 eV, and may move the onsets by as much. The absorption at 589 nm could then be much stronger.", "The remaining notes are on the crystal's structure and ground state.", "Only estimates put some other structures of this formula higher, so one may still be lower. They rest partly on a stored DFT result in the DFT code's r²SCAN, shifted by a fit to the scale of the DFT code's r²SCAN+rVV10, and partly on a structure that a learned potential relaxed, and DFT didn't.", "The ground state's band edges weren't searched for again with spin–orbit coupling, so its gap with that may be too wide."]}, "run_times": {"this_property": ["HSE06 single point with band energies (32 atoms, 4 k-points, bands at 4 k-points): 42 s on 32 vCPUs (AMD EPYC).", "r²SCAN+rVV10 single point with independent-particle optics (32 atoms, 16 k-points, 423 bands, k·p interpolation between the k-points): 1.7 min on 16 vCPUs (AMD EPYC).", "r²SCAN+rVV10 single point with independent-particle optics (32 atoms, 16 k-points, 1 k-point for the optics, 68 empty bands): 50 s on 16 vCPUs (AMD EPYC).", "Together these used 62 vCPU-minutes."]}}